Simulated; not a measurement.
{"material": "amorphous SiO₂/largely crystalline HfO₂ with an oxide layer of Hg, at 3.6×10¹⁴ cations/cm²", "family": "thinner and thicker dipole layers between amorphous silica and largely crystalline hafnia", "design": {"dopant": "Hg", "codopant": null, "share": 50, "cations": 4}, "added_cations_1e14_per_cm2": {"Hg": 3.63}, "method": "Learned potentials made this structure. NEP89 quenched the two films, and PET-MAD relaxed them, and then, with every mass set to 25 u, melted the middle of the stack at 5000 K, held it at 3200 K for 4.5 ps, cooled it to 1400 K in 9 ps and then to 100 K, and relaxed it. r²SCAN at 500 eV (PAW, Γ point, dipole correction) then relaxed it for up to 12 steps, towards 0.12 eV/Å. Atoms tagged 0 stayed where the potentials put them, and those tagged 2 moved as one body. The undoped stacks' and crystalline oxides' values were calculated beforehand in the DFT code, with the same PAW files. A threshold shift is the vacuum step of a blank, which is the same stack with a layer of HfO₂, less this stack's. The blank's layer has as many cations as this one. What HSE06 adds to the blank is taken from a blank with eight. No cell was tested for whether bonds still join the silica to the hafnia.", "check_against_measurements": "At this dose the method failed its check. With La, Al and Y, mean shifts from the blank were 0.165 V off, where predicting no shift gives 0.166, though the three came out in the measured order. From the stack with no layer, which wasn't the check's zero, they were 0.05 V off. The measured values were interpolated or scaled from other doses, and the other elements and quantities are unchecked at this one. No measured shift was compared for Hg.", "limits": "There is no silicon channel, gate metal or fixed charge, and the layer was put at the interface by hand. The potentials have no explicit long-range electrostatics. PET-MAD's energies favour large dipoles more than r²SCAN's do, so it probably exaggerates differences between layers. The slab's free faces can set its gap. The melt's height is fixed by an assumed volume for each oxide, which the added thickness mostly repeats.", "note": "This is one small glass. Its step scatters from glass to glass by 0.6 to 1.2 V, depending on the layer, so only the mean of many is a prediction. A state's shares are as the DFT code divides it among the atoms, and another division would give other shares.", "zero_of_the_shifts": "The blank only adds HfO₂ to HfO₂, which should shift nothing, yet its vacuum step lies 0.21 ± 0.05 V from that of the stack with no layer, for an unknown cause. So the zero of these shifts is unsure by about that much, and those from the blank were mostly more negative than the measured ones.", "threshold_shift_of_all_cells_V": {"mean": -0.625, "standard_error": 0.087, "cells": 96, "mean_from_the_stack_with_no_layer": -0.365}, "r2SCAN": {"vacuum_step_hafnia_less_silica_eV": -0.721, "slab_gap_eV": 1.476, "highest_filled_state_shares": {"O": 0.95, "Si": 0.0, "Hf": 0.05, "Hg": 0.0}, "lowest_empty_state_shares": {"O": 0.47, "Si": 0.04, "Hf": 0.01, "Hg": 0.48}, "threshold_shift_V": -0.742, "largest_force_left_eV_per_angstrom": 2.52, "dopants": {"Hg": {"effective_coordination_number": 2.38, "oxygen_bond_angstrom": 2.104, "share_of_its_oxygens_on_Si": 0.44, "share_of_its_oxygens_on_Hf": 0.56}}, "Si_O_Si_bridges": 43, "oxygens_on_one_Si": 11, "O_O_bonds": 0}, "structure_from_the_learned_potentials": {"cell_angstrom": [10.5, 10.5, 28.0], "elements": "O Si O Si O O Si Si O Si O Si O O O O Si O O O O Si Si O O O Si O O O O O Si O O O O Si O O O O Si O O Si Si Si O O O Si O O Si O O O O O O Si Si O O O O O Si Si Si Si O O O O O Hf O Hf O Hf O O O O Hf O O O Hf O O O Hf Hf O O O O O Hf O O O Hf O O O O O Hf Hf Hf Hf Hf Hf O O Hf O O O O Hf Hf O Hf O O Hf O Hf O O O O Hf Hf Hf O O O O Hg Hg O O Hg Hg O O", "tags": "11000111100000111010100001100110101010001001010000001100100111111111110012121112111122121221121111122122122212211212212221221212222211112212121111111111", "positions_angstrom": [[2.125, 10.404, 13.392], [6.52, 2.186, 11.295], [5.775, 4.204, 5.66], [0.482, 7.724, 6.304], [7.397, 4.171, 7.67], [2.763, 3.82, 10.113], [5.503, 10.098, 11.008], [4.373, 7.412, 11.689], [6.892, 3.574, 12.242], [7.151, 4.893, 6.223], [1.87, 5.605, 8.539], [2.647, 4.184, 8.549], [4.549, 8.046, 6.561], [10.038, 4.964, 7.535], [7.167, 2.457, 9.765], [7.483, 5.151, 10.175], [6.508, 6.401, 9.872], [0.224, 9.252, 5.759], [7.541, 7.669, 9.846], [6.677, 8.81, 7.674], [5.755, 0.834, 12.007], [1.114, 0.074, 6.212], [10.056, 5.0, 5.904], [2.691, 8.866, 8.464], [0.391, 0.531, 7.58], [3.761, 3.886, 12.636], [3.582, 3.026, 11.276], [0.072, 7.45, 7.879], [1.223, 1.496, 5.43], [10.257, 6.005, 10.059], [0.173, 1.292, 12.221], [8.544, 4.627, 5.399], [2.872, 9.26, 10.003], [0.797, 4.043, 5.423], [2.683, 1.738, 11.6], [3.434, 2.932, 5.715], [6.773, 10.108, 9.986], [5.918, 7.465, 7.192], [4.088, 4.281, 7.814], [10.306, 6.548, 5.421], [1.918, 7.806, 18.408], [8.363, 1.619, 7.765], [0.286, 5.98, 8.56], [9.406, 3.532, 11.266], [2.669, 10.062, 6.265], [3.865, 3.672, 14.254], [9.507, 0.617, 8.387], [7.537, 9.067, 9.02], [5.611, 6.534, 8.485], [2.092, 7.518, 6.252], [8.942, 9.605, 8.492], [4.738, 3.371, 6.617], [8.059, 1.421, 11.857], [9.868, 1.269, 9.817], [7.131, 2.637, 8.155], [1.788, 3.089, 7.677], [8.303, 5.544, 12.74], [5.706, 2.26, 7.388], [6.842, 6.506, 6.255], [3.594, 2.1, 14.554], [3.202, 7.828, 10.657], [9.484, 1.88, 11.259], [5.525, 9.628, 17.674], [5.401, 6.329, 11.056], [5.028, 2.723, 10.701], [1.643, 9.99, 10.776], [5.353, 8.734, 11.868], [4.17, 10.234, 10.101], [1.649, 0.587, 12.02], [8.1, 4.5, 11.525], [1.808, 2.898, 6.039], [3.081, 8.616, 6.899], [1.933, 2.529, 18.38], [1.99, 8.99, 22.597], [0.058, 5.369, 16.634], [5.49, 8.988, 22.593], [7.061, 3.545, 17.957], [3.526, 1.369, 18.148], [4.473, 8.56, 18.236], [3.74, 2.59, 22.159], [5.897, 6.586, 14.288], [0.362, 6.41, 18.376], [9.171, 5.376, 18.862], [4.715, 9.035, 14.466], [3.743, 4.06, 20.768], [7.242, 4.059, 20.777], [4.003, 7.06, 14.842], [1.998, 6.547, 22.541], [1.888, 10.443, 18.927], [0.239, 4.063, 20.78], [7.239, 2.586, 22.163], [8.918, 0.13, 18.936], [2.445, 0.544, 16.566], [8.989, 6.546, 22.548], [1.484, 9.264, 17.139], [0.368, 1.423, 18.479], [8.586, 3.55, 15.078], [2.532, 8.471, 15.626], [9.343, 2.639, 18.072], [1.993, 3.738, 22.589], [7.244, 1.334, 20.577], [8.723, 9.644, 16.997], [3.748, 6.588, 20.582], [0.232, 1.337, 20.582], [8.634, 9.854, 14.852], [5.492, 5.177, 21.065], [0.237, 9.308, 20.783], [7.243, 6.586, 20.586], [7.279, 5.418, 16.241], [3.738, 9.308, 20.776], [8.988, 3.737, 22.597], [7.025, 4.982, 14.252], [8.81, 4.362, 17.083], [3.741, 7.839, 22.169], [3.44, 0.124, 14.904], [0.24, 7.842, 22.176], [8.99, 5.178, 21.072], [3.049, 4.94, 14.863], [5.491, 1.294, 22.529], [7.24, 7.838, 22.173], [3.739, 1.333, 20.577], [2.039, 5.415, 18.948], [7.242, 9.306, 20.778], [5.491, 6.544, 22.542], [7.464, 1.682, 18.491], [0.238, 2.59, 22.167], [5.236, 5.386, 18.934], [5.491, 10.422, 21.06], [0.242, 6.589, 20.591], [8.988, 8.989, 22.601], [1.988, 10.425, 21.066], [5.487, 3.736, 22.589], [3.689, 6.753, 18.532], [10.137, 8.16, 17.332], [10.485, 0.224, 16.86], [6.893, 8.857, 17.305], [1.988, 1.298, 22.533], [8.988, 10.426, 21.066], [5.495, 4.532, 17.131], [1.993, 5.179, 21.067], [3.544, 6.89, 12.936], [8.986, 1.295, 22.54], [4.52, 2.882, 17.51], [4.835, 0.111, 16.588], [8.66, 1.521, 14.635], [0.513, 5.926, 11.979], [5.654, 0.314, 18.88], [4.308, 6.198, 16.701], [0.711, 5.547, 14.517], [6.704, 9.323, 14.43], [7.569, 0.86, 16.779], [5.403, 3.917, 14.89]]}, "structure_after_r2SCAN": {"cell_angstrom": [10.5, 10.5, 28.0], "elements": "O Si O Si O O Si Si O Si O Si O O O O Si O O O O Si Si O O O Si O O O O O Si O O O O Si O O O O Si O O Si Si Si O O O Si O O Si O O O O O O Si Si O O O O O Si Si Si Si O O O O O Hf O Hf O Hf O O O O Hf O O O Hf O O O Hf Hf O O O O O Hf O O O Hf O O O O O Hf Hf Hf Hf Hf Hf O O Hf O O O O Hf Hf O Hf O O Hf O Hf O O O O Hf Hf Hf O O O O Hg Hg O O Hg Hg O O", "tags": "11000111100000111010100001100110101010001001010000001100100111111111110012121112111122121221121111122122122212211212212221221212222211112212121111111111", "positions_angstrom": [[2.144, 10.469, 13.339], [6.548, 2.327, 11.354], [5.775, 4.204, 5.66], [0.482, 7.724, 6.304], [7.397, 4.171, 7.67], [2.657, 3.801, 10.096], [5.531, 10.17, 10.931], [4.45, 7.481, 11.714], [7.05, 3.727, 12.266], [7.151, 4.893, 6.223], [1.87, 5.605, 8.539], [2.647, 4.184, 8.549], [4.549, 8.046, 6.561], [10.038, 4.964, 7.535], [7.017, 2.503, 9.763], [7.552, 5.193, 10.162], [6.52, 6.405, 9.866], [0.224, 9.252, 5.759], [7.53, 7.687, 9.86], [6.677, 8.81, 7.674], [5.75, 0.931, 11.9], [1.114, 0.074, 6.212], [10.056, 5.0, 5.904], [2.691, 8.866, 8.464], [0.391, 0.531, 7.58], [2.949, 4.21, 12.531], [3.461, 3.086, 11.312], [0.072, 7.45, 7.879], [1.223, 1.496, 5.43], [10.394, 5.932, 10.157], [0.2, 1.344, 12.196], [8.544, 4.627, 5.399], [2.875, 9.27, 9.995], [0.797, 4.043, 5.423], [2.702, 1.707, 11.494], [3.434, 2.932, 5.715], [6.8, 10.167, 9.93], [5.918, 7.465, 7.192], [4.088, 4.281, 7.814], [10.306, 6.548, 5.421], [1.944, 8.161, 18.121], [8.363, 1.619, 7.765], [0.286, 5.98, 8.56], [9.529, 3.577, 11.255], [2.669, 10.062, 6.265], [3.685, 3.844, 14.096], [9.507, 0.617, 8.387], [7.537, 9.067, 9.02], [5.611, 6.534, 8.485], [2.092, 7.518, 6.252], [8.942, 9.605, 8.492], [4.738, 3.371, 6.617], [8.049, 1.542, 11.847], [9.848, 1.277, 9.821], [7.131, 2.637, 8.155], [1.788, 3.089, 7.677], [8.521, 5.696, 12.672], [5.706, 2.26, 7.388], [6.842, 6.506, 6.255], [3.9, 2.256, 14.108], [3.201, 7.867, 10.754], [9.491, 1.896, 11.254], [5.536, 9.895, 17.633], [5.416, 6.337, 11.076], [5.028, 3.102, 11.068], [1.619, 10.001, 10.728], [5.432, 8.787, 11.768], [4.167, 10.258, 10.066], [1.638, 0.588, 11.964], [8.254, 4.623, 11.508], [1.808, 2.898, 6.039], [3.081, 8.616, 6.899], [1.918, 2.889, 18.253], [1.93, 9.34, 22.463], [-0.052, 5.687, 16.636], [5.43, 9.338, 22.459], [6.938, 3.868, 17.878], [3.477, 1.707, 17.987], [4.651, 8.75, 18.291], [3.68, 2.941, 22.025], [6.214, 7.159, 14.138], [0.33, 6.823, 18.256], [9.04, 5.849, 18.773], [4.96, 9.566, 14.213], [3.683, 4.41, 20.634], [7.182, 4.409, 20.643], [4.33, 7.721, 14.831], [1.938, 6.898, 22.407], [1.864, 10.799, 18.715], [0.179, 4.413, 20.646], [7.179, 2.936, 22.029], [8.872, 0.48, 18.781], [2.408, 1.014, 16.315], [8.929, 6.896, 22.414], [1.486, 9.685, 16.948], [0.333, 1.823, 18.389], [8.925, 3.903, 14.942], [2.757, 8.928, 15.511], [9.282, 3.02, 17.981], [1.933, 4.089, 22.455], [7.184, 1.684, 20.443], [8.737, 10.021, 16.927], [3.688, 6.939, 20.449], [0.172, 1.687, 20.448], [8.85, 10.281, 14.736], [5.432, 5.528, 20.931], [0.177, 9.659, 20.649], [7.183, 6.937, 20.452], [7.194, 5.517, 16.003], [3.678, 9.659, 20.642], [8.928, 4.088, 22.463], [6.952, 5.409, 14.024], [8.722, 4.774, 17.17], [3.681, 8.19, 22.036], [3.507, 0.412, 14.78], [0.18, 8.192, 22.042], [8.93, 5.529, 20.939], [2.602, 4.535, 15.085], [5.431, 1.645, 22.395], [7.18, 8.189, 22.039], [3.679, 1.684, 20.443], [1.965, 5.792, 18.803], [7.182, 9.656, 20.644], [5.431, 6.895, 22.408], [7.393, 2.012, 18.366], [0.178, 2.941, 22.033], [5.104, 5.611, 18.731], [5.431, 10.772, 20.926], [0.182, 6.94, 20.457], [8.928, 9.34, 22.467], [1.928, 10.776, 20.932], [5.427, 4.087, 22.456], [3.641, 7.055, 18.397], [10.162, 8.574, 17.162], [10.474, 0.659, 16.742], [6.907, 9.206, 17.128], [1.928, 1.649, 22.4], [8.928, 10.776, 20.932], [5.394, 4.818, 16.98], [1.933, 5.529, 20.933], [3.75, 6.988, 13.083], [8.926, 1.646, 22.406], [4.457, 3.121, 17.082], [4.692, 0.253, 16.556], [8.966, 1.858, 14.698], [1.303, 5.114, 11.55], [5.64, 0.664, 18.736], [4.318, 6.586, 16.451], [0.658, 4.33, 14.757], [6.925, 9.942, 14.241], [7.543, 1.233, 16.613], [5.141, 4.526, 14.456]]}, "run_times": ["melt and quench of 2 cells with the learned potential PET-MAD, 64 runs (152 atoms): 1,968 to 5,319 s each on 4 vCPUs (AMD EPYC, Intel Xeon).", "r²SCAN relaxation, 122 runs (152 atoms): 125 to 1,780 s each on 16 vCPUs (AMD EPYC, Intel Xeon).", "HSE06 single point, 4 runs (152 atoms): 335 to 426 s each on 16 vCPUs (AMD EPYC)."]}